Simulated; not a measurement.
{"formula": "NaV3(SO4)2(OH)6", "space_group": "R-3m", "property": "Bader charges", "method": {"name": "r²SCAN+U (U = 1 eV on V), with Bader's analysis of the density", "program": "our DFT code", "known_error": "In our tests on over 100 crystals, our DFT code's and VASP's mean charges of an element differed by 0.01 e in the median, and by about 0.3 e at most, in perchlorates, where our DFT code's match a calculation with all the electrons."}, "notes": ["Sites are numbered by element in the order of the structure's list, and are given only where an element's atoms differ by 0.05 e or more.", "A Bader charge is not an oxidation state: in a salt it's usually smaller, and in an alloy it also counts how the atoms share the space.", "Our own script averages the atoms' charges, and gives any maximum of the density on a bond between two like atoms of a non-metal or metalloid to those atoms.", "The remaining notes are on the crystal's structure and ground state.", "In our tests on oxides, the gap in r²SCAN with a U missed measured ones by 0.5 eV on average, and was about as often too wide as too narrow.", "r²SCAN+U can choose the wrong magnetic order, or give one to a crystal that really has none."], "caution": "The crystal's structure or ground state is in some doubt; see the notes after the results.", "values": {"mean_charges_e": {"Na": 0.93, "V": 2.03, "H": 0.62, "S": 4.1, "O": -1.35}, "charges_of_unlike_sites_e": {"O1": -1.41, "O2": -1.42, "O3": -1.27}, "mean_basin_volumes_Å3": {"Na": 9.8, "V": 8.0, "H": 1.8, "S": 3.5, "O": 14.8}}, "structure": {"cell": {"a": 7.286, "c": 16.832}, "sites": [["Na", "3a", 0, 0, 0], ["V", "9d", 0.5, 0, 0.5], ["H", "18h", 0.1386, 0.8614, 0.5615], ["S", "6c", 0, 0, 0.3111], ["O", "6c", 0, 0, 0.3982], ["O", "18h", 0.111, 0.889, 0.7179], ["O", "18h", 0.127, 0.873, 0.1331]], "relaxed_in": "r²SCAN+U (U = 1 eV on V)", "starting_structure": "a measured one, of the deuterated compound, from the Crystallography Open Database"}, "ground_state": {"method": "r²SCAN+U", "program": "our DFT code", "energy_above_hull_meV_per_atom": 0, "magnetic_order": "ferromagnetic", "kind_of_order_is_decided_in_this_method": false}, "notes_on_the_results": {"notes": ["The remaining notes are on the crystal's structure and ground state.", "The magnetic order is undecided, since the lowest states are too close to rank with confidence."]}, "run_times": {"this_property": ["Our DFT code, r²SCAN+U single point with Bader charges (26 atoms, 196 k-points, spin-polarised): 50 s on 16 vCPUs (AMD EPYC)."]}}